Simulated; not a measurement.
{"fragment": "I2", "formula": "I2", "face": "IrSi(011)", "about": "Part of a network of reactions for the thermal atomic layer deposition of IrSi on itself. The slab was cut from the crystal at rev-vdW-DF2's lattice (a = 5.556, b = 3.295, c = 6.265 Å), and is 7.4 Å thick, with its lowest 50% of atoms held and Si outermost. In rev-vdW-DF2 it had the lowest surface energy, by only 1 to 3%, of 38 endings of 9 low-index faces that aren't polar, each in its smallest cell, at chemical potentials midway between those of the film's equilibria with its two neighbouring solids. In rev-vdW-DF2's tests of this slab with Cl, CO and an adatom, a finer k-mesh than the energies' moved an energy of adsorption by up to 0.03 eV (1.6%), and more held layers by 0.07 eV (4.1%), where the percentages are of those energies' mean size.", "method": "Plane-wave PAW DFT. rev-vdW-DF2 made the structures and vibrations, from starts that learned potentials proposed, and r²SCAN+rVV10, optB88-vdW and RPBE are single points on those structures. optB88-vdW is close kin to rev-vdW-DF2, so their agreement shows little, and RPBE has no dispersion, so it binds large fragments too weakly. A star marks what is adsorbed. Each fragment is alone in its cell on a clean face, where a film that grows is crowded and rough. Energies are electronic, with no zero-point energy unless they say so. The slab is Ir48Si48, with its lowest 48 atoms held, in a cell of 1.57 nm² by 25 Å, with a dipole correction. Its k-mesh is 2×2 shifted for structures and 2×2 shifted for energies, which are extrapolated from a Gaussian smearing of 0.2 eV. Each energy had a search for lower electronic states. rev-vdW-DF2's also tested for a magnet, and the other methods have spin only where it found one. Free molecules and solids were relaxed in rev-vdW-DF2 too, in cells and meshes of their own, and each method has one cutoff for them and the slab. Atoms count as bonded within 1.22 times the sum of their covalent radii plus 0.1 Å, and hollows of different stacking aren't told apart. Wavenumbers are with the slab held still, so by the reduced mass the stretch of a bond to one of its atoms is too low, by up to about half where that atom is much the lighter.", "search": "The learned potential PET-MAD relaxed 40 starts, which were made by docking it at random sites. It then tried 16 changes to the lowest. Another learned potential relaxed 48 more starts. DFT relaxed 5 of the proposed structures.", "known_errors": ["Against 9 binding energies of H, O and small molecules on Ru, Rh and Ir, derived from measurements, the mean absolute error was 0.33 eV (29% of the mean size) in rev-vdW-DF2, 0.49 (43%) in r²SCAN+rVV10, 0.33 (29%) in optB88-vdW and 0.29 (25%) in RPBE. In rev-vdW-DF2, all of them were too strong. RPBE's error is mostly that of NH₃ and two alkanes, which it binds too weakly or not at all. In rev-vdW-DF2, 7 differences between them of over 0.2 eV (0.61 on average) were 25% off, and 100% had the right sign. So rev-vdW-DF2 missed our pass mark (0.2 eV and 25%, with differences under 50% off and 85% right in sign). Trends between faces are barely tested. No measured case had a halogen, a precursor or a large ligand, or was on Mo or a compound.", "A random 75 early fragments were searched again, about three times as hard and from another seed. In rev-vdW-DF2 that found a state over 0.1 eV lower (3% of a mean formation energy) in 6 of them, by at most 0.8 eV. The larger ones among them had had about 50 to 65 starts on PET-MAD, where later ones have 112."], "first_starts_that_became_something_else_on_PET-MAD": {"2 I*": 30}, "adsorption_energy_eV": {"reaction": "I2(g) → I2*", "rev-vdW-DF2": -1.13, "r²SCAN+rVV10": -1.32, "optB88-vdW": -1.1, "RPBE": -0.56, "range": "0.76 eV, 74% of their mean size (0.22 eV without RPBE)", "signs": "agree"}, "formation_energy_eV": {"reaction": "2 HI(g) → I2* + H2(g)", "rev-vdW-DF2": -1.12, "r²SCAN+rVV10": -1.22, "optB88-vdW": -1.14, "RPBE": -0.49, "range": "0.73 eV, 74% of their mean size (0.10 eV without RPBE)", "signs": "agree"}, "desorption": {"about": "Whole, by detailed balance with an ideal gas, assuming that every collision sticks with no barrier, on 15 sites a nm². It may react sooner. The adsorbate's atoms vibrate harmonically on a rigid slab, with imaginary modes and those under 50 cm⁻¹ raised to that, which understates the entropy of what is loosely bound.", "°C": [200, 300, 400], "rev-vdW-DF2_zero_point_change_on_adsorbing_eV": 0.01, "free_energy_of_adsorption_at_10_Pa_eV": {"rev-vdW-DF2": [0.03, 0.26, 0.49], "r²SCAN+rVV10": [-0.16, 0.07, 0.3], "optB88-vdW": [0.06, 0.29, 0.52], "RPBE": [0.6, 0.83, 1.06]}, "log10_rate_constant_per_s": {"rev-vdW-DF2": [4.0, 5.9, 7.3], "r²SCAN+rVV10": [2.0, 4.3, 5.9], "optB88-vdW": [4.4, 6.2, 7.5], "RPBE": [10.1, 11.0, 11.6], "range": [8.1, 6.7, 5.7], "range_without_RPBE": [2.4, 1.9, 1.6]}}, "in_rev-vdW-DF2": {"bonded": "I to 1 Ir and 1 Si", "bonds_to_the_slab_Å": {"I2–Si(s)": [2.58], "I2–Ir(s)": [3.02]}, "own_bonds_Å": {"I1–I2": 2.96}, "bader_charge_e": -0.32, "bader_charges_e": {"I1": -0.26, "I2": -0.06}, "work_function_eV": {"clean": 4.95, "with_it": 5.55}, "d_band_centre_of_the_bonded_atoms_when_clean_eV": -2.14, "largest_move_of_a_slab_atom_Å": 0.14, "wavenumbers_cm-1": "9 12 39 48 104 132", "structure_Å": "I1 0.00 0.00 4.56; I2 -0.63 -1.51 2.10; Ir(s) -1.40 -2.45 -0.67; Si(s) -1.20 -0.08 0.02"}, "doubts": ["Some of these results are doubtful; see the notes after them."], "notes_on_the_results": {"doubts": ["In DFT 3 of its 5 starts didn't stay whole, and the lowest of those became 2 I*, so this minimum may be a high and short-lived one, whose energy is no guide to how strongly the face binds it."]}, "run_times": ["a search for a fragment's poses with the learned potential PET-MAD (98 atoms): 147 s on 16 vCPUs (AMD EPYC).", "relaxations with a learned potential, and not DFT (98 atoms): 8 s on one shared H100.", "rev-vdW-DF2 relaxation of a slab, 6 runs (96 to 98 atoms): 55 to 880 s each on 16 vCPUs (AMD EPYC, Intel Xeon).", "rev-vdW-DF2 single point on a slab, with a search for lower electronic states, 3 runs (96 to 98 atoms): 29 to 322 s each on 16 vCPUs (AMD EPYC).", "r²SCAN+rVV10 single point on a slab, with a search for lower electronic states, 2 runs (96 to 98 atoms): 116 to 165 s each on 16 vCPUs (AMD EPYC).", "optB88-vdW single point on a slab, with a search for lower electronic states, 2 runs (96 to 98 atoms): 31 to 37 s each on 16 vCPUs (AMD EPYC).", "RPBE single point on a slab, with a search for lower electronic states, 2 runs (96 to 98 atoms): 21 to 56 s each on 16 vCPUs (AMD EPYC).", "rev-vdW-DF2 force constants of an adsorbate by finite differences in the DFT code (98 atoms): 617 s on 16 vCPUs (Intel Xeon)."]}